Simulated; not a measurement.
{"formula": "C4H2O4", "space_group": "P2_1/m", "property": "relaxed structure and formation energy", "method": {"name": "r²SCAN+rVV10", "program": "dft", "known_error": "On molecular and organic crystals with hydrogen in our tests, none with a Hubbard U, it put 14 formation energies 0.1 eV per atom below their measured enthalpies, and made volumes 5% too small, on average. Its competing phases and elements may have used any of our builds. Put on one zero, their energies agreed within 0.13 meV per atom in nine of ten, but about one magnetic run in fifty ended in another state."}, "notes": ["A learned potential took the relaxation's first steps, and DFT finished it. No distortion of lower symmetry was looked for, except any that an order of spins or orbitals brings, so the crystal may be unstable against one.", "The hull is built from a list of measured and predicted phases of these elements, in the same method. Most of those were relaxed by a learned potential and then loosely by DFT, which in a few left the potential's cell as it was.", "The formation energy leaves out zero-point energy, which matters with so much hydrogen.", "The cohesive energy is relative to free atoms, and not to free molecules.", "A label such as C1 counts that element's sites, in the structure's order.", "The formation energy is relative to graphite, H₂ molecules and O₂ molecules.", "Another structure of this formula may hold other molecules, as an isomer does, and then isn't a form of the same compound.", "In a crystal of molecules, the gap in r²SCAN+rVV10 was typically 35 to 45% narrower than by G₀W₀ in our tests."], "structure": {"cell": {"a": 6.055, "b": 5.09, "c": 6.069, "beta": 90.06}, "sites": [["C", "2e", 0.0788, 0.25, 0.1866], ["C", "2e", 0.1785, 0.25, 0.4112], ["C", "2e", 0.3015, 0.25, 0.095], ["C", "2e", 0.3959, 0.25, 0.3092], ["H", "2e", 0.2673, 0.25, 0.7779], ["H", "2e", 0.7149, 0.25, 0.2721], ["O", "2e", 0.1051, 0.25, 0.601], ["O", "2e", 0.3875, 0.25, 0.902], ["O", "2e", 0.5909, 0.25, 0.3922], ["O", "2e", 0.8904, 0.25, 0.1087]], "relaxed_in": "r²SCAN+rVV10", "before_relaxation": {"source": "a calculated one from the Materials Project", "space_group": "P2_1/m", "cell": {"a": 6.193, "b": 5.769, "c": 6.207, "beta": 90.11}, "sites": [["C", "2e", 0.0807, 0.25, 0.1931], ["C", "2e", 0.1843, 0.25, 0.411], ["C", "2e", 0.297, 0.25, 0.0969], ["C", "2e", 0.3958, 0.25, 0.3059], ["H", "2e", 0.2616, 0.25, 0.7778], ["H", "2e", 0.7162, 0.25, 0.2676], ["O", "2e", 0.1148, 0.25, 0.5997], ["O", "2e", 0.3779, 0.25, 0.9056], ["O", "2e", 0.5888, 0.25, 0.3841], ["O", "2e", 0.8929, 0.25, 0.1197]]}}, "values": {"formation_energy_eV_per_atom": -0.64, "energy_above_hull_meV_per_atom": 303, "cohesive_energy_eV_per_atom": 5.33, "band_gap_eV": 3.06, "gap_is_direct": false, "least_direct_gap_eV": 3.22, "density_g_per_cm3": 2.03, "volume_Å3_per_atom": 9.35, "magnetic_order": "none", "dimensions_of_bonding": 0, "is_polar": false, "nearest_neighbours_Å": {"H–O": 1.05, "C–O": 1.23}, "neighbours": {"C1, C2, C3 and C4": "1 O at 1.23 to 1.28 Å and 2 C at 1.42 to 1.49 Å", "H1 and H2": "1 O at 1.05 Å, facing 1 O at 1.45 Å (O–H···O 178 to 179°)", "O1 and O4": "1 C at 1.23 Å", "O2 and O3": "1 H at 1.05 Å and 1 C at 1.28 Å"}, "lowest_mixture_of_other_formulas": [{"formula": "CO2", "space_group": "Pa-3", "share_of_atoms": 0.45, "formation_energy_eV_per_atom": -1.384, "structure_is_from": "the Materials Project"}, {"formula": "H2O", "space_group": "R-3", "share_of_atoms": 0.3, "formation_energy_eV_per_atom": -1.067, "structure_is_from": "the Materials Project"}, {"formula": "C", "share_of_atoms": 0.25}], "energy_above_that_mixture_meV_per_atom": 303}, "notes_on_the_results": {"notes": ["The strongest bonds, judged by their lengths, form separate C₄H₂O₄ groups, and the shortest contact between those is H–O at 1.45 Å. Between atoms other than H it is O–O at 2.50 Å.", "Another structure of this formula, one from the Materials Project in space group Pm, is level with the crystal, and has nearly the same volume.", "No moments survive from a start with parallel spins.", "The band gap is indirect, from the zone-boundary point k = (0.5, 0.5, −0.5) to the zone-boundary point k = (0.5, 0, −0.5). The least direct gap lies at the zone-boundary point k = (0.5, 0, −0.5). Here k is in the reciprocal axes of the conventional cell."]}, "run_times": {"relaxation_and_ground_state": ["r²SCAN+rVV10 single point (20 atoms, 48 k-points, spin-polarised): 7 s on 16 vCPUs (Intel Xeon).", "r²SCAN+rVV10 relaxation, 2 runs (20 atoms): 13 s (180 k-points, 2 steps) and 15 s (48 k-points, 11 steps) on 16 vCPUs (Intel Xeon).", "r²SCAN+rVV10 single point with band energies, 2 runs (20 atoms, 48 k-points): 3 s (bands at 29 k-points) and 7 s (bands at 128 k-points) on 16 vCPUs.", "Together these used 12 vCPU-minutes."]}}